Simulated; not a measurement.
{"formula": "Zn18Al11", "space_group": "Cm", "property": "electric field gradients and quadrupole couplings", "method": {"name": "r²SCAN", "program": "dft", "known_error": "In our tests on 74 crystals, 83 quadrupole couplings of various elements lay typically 10% from the measured ones, and within 25% four times in five, though small ones can be far off."}, "notes": ["The gradients are for atoms at rest. Vzz is the tensor's principal value of largest size. A coupling is the size of eQVzz/h, for the isotope's tabulated quadrupole moment Q (Stone, IAEA, INDC(NDS)-0833, 2021). A site's number counts its element's sites in the structure's order."], "caution": "Some of these results are doubtful; see the notes after them.", "values": {"sites": {"Zn1": {"Vzz_1e21_V_per_m2": -1.96, "asymmetry": 0.92, "isotope": "67Zn", "quadrupole_coupling_size_MHz": 5.78, "highest_NQR_line_MHz": 1.55}, "Zn2": {"Vzz_1e21_V_per_m2": -0.43, "asymmetry": 0.09, "isotope": "67Zn", "quadrupole_coupling_size_MHz": 1.26, "highest_NQR_line_MHz": 0.376}, "Zn3": {"Vzz_1e21_V_per_m2": 2.1, "asymmetry": 0.85, "isotope": "67Zn", "quadrupole_coupling_size_MHz": 6.19, "highest_NQR_line_MHz": 1.68}, "Zn4": {"Vzz_1e21_V_per_m2": -1.16, "asymmetry": 0.59, "isotope": "67Zn", "quadrupole_coupling_size_MHz": 3.43, "highest_NQR_line_MHz": 0.971}, "Zn5": {"Vzz_1e21_V_per_m2": -2.7, "asymmetry": 0.7, "isotope": "67Zn", "quadrupole_coupling_size_MHz": 7.97, "highest_NQR_line_MHz": 2.22}, "Zn6": {"Vzz_1e21_V_per_m2": -2.09, "asymmetry": 0.32, "isotope": "67Zn", "quadrupole_coupling_size_MHz": 6.17, "highest_NQR_line_MHz": 1.82}, "Zn7": {"Vzz_1e21_V_per_m2": 2.67, "asymmetry": 0.74, "isotope": "67Zn", "quadrupole_coupling_size_MHz": 7.88, "highest_NQR_line_MHz": 2.18}, "Zn8": {"Vzz_1e21_V_per_m2": -1.53, "asymmetry": 0.99, "isotope": "67Zn", "quadrupole_coupling_size_MHz": 4.51, "highest_NQR_line_MHz": 1.19}, "Zn9": {"Vzz_1e21_V_per_m2": 2.0, "asymmetry": 0.95, "isotope": "67Zn", "quadrupole_coupling_size_MHz": 5.9, "highest_NQR_line_MHz": 1.57}, "Zn10": {"Vzz_1e21_V_per_m2": 1.8, "asymmetry": 0.87, "isotope": "67Zn", "quadrupole_coupling_size_MHz": 5.32, "highest_NQR_line_MHz": 1.44}, "Zn11": {"Vzz_1e21_V_per_m2": 2.45, "asymmetry": 0.64, "isotope": "67Zn", "quadrupole_coupling_size_MHz": 7.22, "highest_NQR_line_MHz": 2.03}, "Zn12": {"Vzz_1e21_V_per_m2": -2.68, "asymmetry": 0.73, "isotope": "67Zn", "quadrupole_coupling_size_MHz": 7.9, "highest_NQR_line_MHz": 2.19}, "Al1": {"Vzz_1e21_V_per_m2": -0.48, "asymmetry": 0.66, "Vzz_axis": "at 42° to its shortest bond (to Zn)", "isotope": "27Al", "quadrupole_coupling_size_MHz": 1.71, "highest_NQR_line_MHz": 0.48}, "Al2": {"Vzz_1e21_V_per_m2": -0.49, "asymmetry": 0.13, "Vzz_axis": "at 48° to its shortest bond (to Zn)", "isotope": "27Al", "quadrupole_coupling_size_MHz": 1.75, "highest_NQR_line_MHz": 0.524}, "Al3": {"Vzz_1e21_V_per_m2": -0.99, "asymmetry": 0.71, "Vzz_axis": "at 48° to its shortest bond (to Zn)", "isotope": "27Al", "quadrupole_coupling_size_MHz": 3.52, "highest_NQR_line_MHz": 0.977}, "Al4": {"Vzz_1e21_V_per_m2": -0.97, "asymmetry": 0.36, "Vzz_axis": "at 46° to its shortest bond (to Zn)", "isotope": "27Al", "quadrupole_coupling_size_MHz": 3.44, "highest_NQR_line_MHz": 1.01}, "Al5": {"Vzz_1e21_V_per_m2": -1.28, "asymmetry": 0.56, "Vzz_axis": "at 40° to its shortest bond (to Zn)", "isotope": "27Al", "quadrupole_coupling_size_MHz": 4.52, "highest_NQR_line_MHz": 1.29}, "Al6": {"Vzz_1e21_V_per_m2": -0.84, "asymmetry": 0.3, "Vzz_axis": "at 48° to its shortest bond (to Zn)", "isotope": "27Al", "quadrupole_coupling_size_MHz": 2.99, "highest_NQR_line_MHz": 0.881}}}, "structure": {"cell": {"a": 9.784, "b": 13.57, "c": 8.385, "beta": 124.51}, "sites": [["Zn", "2a", 0, 0, 0], ["Zn", "2a", 0.0751, 0, 0.3634], ["Zn", "2a", 0.3155, 0, 0.03], ["Zn", "2a", 0.3736, 0, 0.6752], ["Zn", "2a", 0.5957, 0, 0.5789], ["Zn", "2a", 0.6155, 0, 0.111], ["Zn", "4b", 0.0238, 0.2917, 0.6118], ["Zn", "4b", 0.068, 0.3621, 0.3027], ["Zn", "4b", 0.2146, 0.2118, 0.005], ["Zn", "4b", 0.3538, 0.3507, 0.7311], ["Zn", "4b", 0.3616, 0.3532, 0.3088], ["Zn", "4b", 0.4313, 0.1578, 0.8974], ["Al", "2a", 0.8153, 0, 0.4937], ["Al", "4b", 0.0069, 0.1877, 0.119], ["Al", "4b", 0.1038, 0.0981, 0.6977], ["Al", "4b", 0.2082, 0.1948, 0.5069], ["Al", "4b", 0.2077, 0.4032, 0.9193], ["Al", "4b", 0.3044, 0.0983, 0.3079]], "relaxed_in": "r²SCAN", "starting_structure": "a guess, made by putting other elements into another crystal's structure, and relaxing or resizing it with learned potentials"}, "ground_state": {"method": "r²SCAN", "program": "dft", "energy_above_hull_meV_per_atom": 103, "magnetic_order": "none"}, "notes_on_the_results": {"notes": ["At Al1, a coarser mesh of k-points changes the gradient by 18%.", "At Al2, a coarser mesh of k-points changes the gradient by 13%.", "At Al3, a coarser mesh of k-points changes the gradient by 7%.", "At Al4, a coarser mesh of k-points changes the gradient by 7%.", "At Al5, a coarser mesh of k-points changes the gradient by 5%.", "At Al6, a coarser mesh of k-points changes the gradient by 8%.", "By Löwdin's projections, Al3's p orbital along the axis of Vzz holds 0.92 electrons, and the two across it 1.01 each on average; Al4's p orbital along the axis of Vzz holds 0.92 electrons, and the two across it 1.01 each on average; Al5's p orbital along the axis of Vzz holds 1.03 electrons, and the two across it 1.03 each on average. These counts move charge from anions to cations, so they compare only between sites with like neighbours, and to about 0.03 electron. In our tests an imbalance of under 0.2 electron followed the gradient poorly.", "At Zn1, Zn2, Zn3, Zn4, Zn5, Zn6, Zn7, Zn8, Zn9, Zn10, Zn11 and Zn12, a coarser mesh of k-points may change the gradient by up to a quarter, or by 0.04 × 10²¹ V/m² where it is small.", "Where the asymmetry is near 1, Vzz's sign and axis say little.", "The remaining notes are on the crystal's structure and ground state.", "The crystal's relaxation moved far from the starting structure."]}, "run_times": {"this_property": ["r²SCAN single point with electric field gradients, 2 runs (29 atoms): 49 s (105 k-points) and 84 s (6×6×6 k-mesh) on 16 vCPUs (Intel Xeon).", "r²SCAN single point (29 atoms, 200 k-points): 2.0 min on 16 vCPUs (Intel Xeon).", "Together these used 67 vCPU-minutes."]}}